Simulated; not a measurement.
{"formula": "Sc2MgIr4Al", "space_group": "P4/mmm", "property": "electric field gradients and quadrupole couplings", "method": {"name": "r²SCAN", "program": "dft", "known_error": "These runs use's own PAW data, which differ from the ground state's."}, "notes": ["The gradients are for atoms at rest. Vzz is the tensor's principal value of largest size. A coupling is the size of eQVzz/h, for the isotope's tabulated quadrupole moment Q (Stone, IAEA, INDC(NDS)-0833, 2021). A site's number counts its element's sites in the structure's order.", "Spin–orbit coupling is left out, which can move the gradients at and beside Ir. In our tests it moved some heavy elements' by next to nothing, and Bi's in Bi₂Se₃ by over half."], "caution": "Some of these results are doubtful; see the notes after them.", "values": {"sites": {"Sc1": {"Vzz_1e21_V_per_m2": 0.28, "asymmetry": 0.0, "isotope": "45Sc", "quadrupole_coupling_size_MHz": 1.5, "highest_NQR_line_MHz": 0.322}, "Sc2": {"Vzz_1e21_V_per_m2": 0.13, "asymmetry": 0.0, "isotope": "45Sc", "quadrupole_coupling_size_MHz": 0.717, "highest_NQR_line_MHz": 0.154}, "Mg": {"Vzz_1e21_V_per_m2": 0.1, "asymmetry": 0.0, "isotope": "25Mg", "quadrupole_coupling_size_MHz": 0.499, "highest_NQR_line_MHz": 0.15}, "Ir": {"Vzz_1e21_V_per_m2": -2.94, "asymmetry": 0.76, "Vzz_axis": "at right angles to c", "isotope": "191Ir", "quadrupole_coupling_size_MHz": 58.0, "highest_NQR_line_MHz": 31.6}, "Al": {"Vzz_1e21_V_per_m2": -0.05, "asymmetry": 0.0, "isotope": "27Al", "quadrupole_coupling_size_MHz": 0.167, "highest_NQR_line_MHz": 0.05}}}, "structure": {"cell": {"a": 4.417, "c": 6.27}, "sites": [["Sc", "1a", 0, 0, 0], ["Sc", "1d", 0.5, 0.5, 0.5], ["Mg", "1b", 0, 0, 0.5], ["Ir", "4i", 0, 0.5, 0.243], ["Al", "1c", 0.5, 0.5, 0]], "relaxed_in": "r²SCAN", "starting_structure": "a calculated one from the Open Quantum Materials Database"}, "ground_state": {"method": "r²SCAN", "program": "dft", "energy_above_hull_meV_per_atom": 23, "magnetic_order": "none"}, "notes_on_the_results": {"notes": ["By Löwdin's projections in the DFT code, Ir's d orbitals hold 8.23 electrons, and dxy + dx²−y² − (dxz + dyz)/2 − dz² is +0.06, with z along the axis of Vzz. These counts move charge from anions to cations, so they compare only between sites with like neighbours, and to about 0.03 electron. A positive imbalance makes Vzz more positive, but uneven p orbitals, which aren't counted, often outweigh it.", "The gradient at Ir is less sure than the known error says.", "At Sc1, Sc2, Mg and Al, a coarser mesh of k-points may change the gradient by up to a quarter, or by 0.04 × 10²¹ V/m² where it is small."]}, "run_times": {"this_property": ["r²SCAN single point with electric field gradients (8 atoms, 3,042 k-points): 80 s on 4 vCPUs (Intel Xeon).", "r²SCAN single point with electric field gradients on a coarser k-mesh as a check (8 atoms, 1,400 k-points): 47 s on 4 vCPUs (Intel Xeon).", "r²SCAN single point (8 atoms, 720 k-points): 18 s on 4 vCPUs (AMD EPYC).", "Together these used 9.7 vCPU-minutes."]}}